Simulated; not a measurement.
{"formula": "Ti3NbN4", "space_group": "Pm-3m", "property": "surface energy and work function", "of": {"face": "(1 1 0)", "termination": "half a plane of Ti2N2, with TiNbN2 at 1.52 Å beneath it as cut"}, "method": {"name": "r²SCAN on a slab", "program": "dft", "known_error": "In our r²SCAN tests, work functions were 0.2 eV too low on average and up to 0.7 (37 faces of 16 crystals), and five elements' mean surface energies within 21% of measurement; compounds' are untested."}, "notes": ["The surface stress is rough: in our test on one face of a metal, it went from 0.8 to 1.9 N/m with the mesh and the thickness.", "The cut leaves half of one plane on each side, and a face that ends in a whole plane can have very different values.", "The cut breaks 30.8 Ti–Ti (3.03 Å), 23.1 Ti–N (2.14 Å), 23.1 Ti–Nb (3.03 Å) and 7.7 Nb–N (2.14 Å) bonds per nm², for the two new faces together.", "The slab is bare and stoichiometric. A learned potential (PET-OMat) chose its cut and starting positions, from which r²SCAN relaxed it. A reconstruction may have been missed, and no other thickness was tried."], "values": {"surface_energy_J_per_m2": 2.18, "work_function_eV": 2.97, "tensile_surface_stress_averaged_over_directions_N_per_m": 2.7, "outer_atoms_move_out_from_slab_middle_A": {"Ti": -0.27, "N": -0.04}}, "structure": {"cell": {"a": 4.285}, "sites": [["Ti", "3c", 0, 0.5, 0.5], ["Nb", "1a", 0, 0, 0], ["N", "1b", 0.5, 0.5, 0.5], ["N", "3d", 0.5, 0, 0]], "relaxed_in": "r²SCAN", "starting_structure": "an ordered model of a disordered alloy, made by putting other elements into a structure from the Materials Project or the Crystallography Open Database and relaxing it with the learned potential PET-OMat", "slab": {"atoms": 32, "thickness_A": 12.1, "surface_cell": {"a": 4.29, "b": 6.06, "gamma": 90.0}}}, "ground_state": {"method": "r²SCAN", "program": "dft", "energy_above_hull_meV_per_atom": 61, "magnetic_order": "none"}, "run_times": {"this_property": ["The learned potential PET-OMat, first guess at the structure, which DFT may not use (8 atoms): 8 s on 4 vCPUs (Intel Xeon).", "The learned potential PET-OMat, screening and relaxations of candidate slabs, 3 runs (at most 112 atoms): from 21 s (1 face) to 40 s (7 faces) on 16 vCPUs, summing to 90 s.", "r²SCAN relaxation in a fixed cell, 4 runs (cell with vacuum): from 11 s (24 atoms, 81 k-points, 5 steps) to 76 s (48 atoms, 36 k-points, 6 steps) on 16 vCPUs (AMD EPYC), summing to 3.7 min.", "r²SCAN single point, 4 runs (cell with vacuum): from 10 s (24 atoms, 169 k-points) to 68 s (48 atoms, 78 k-points) on 16 vCPUs (AMD EPYC), summing to 3.1 min.", "r²SCAN single point, 3 runs (8 atoms): from 13 s (2,704 k-points) to 38 s (2,652 k-points) on 4 vCPUs, summing to 71 s.", "Together these used 2.3 vCPU-hours.", "These runs were for 4 cuts of its faces together."]}}